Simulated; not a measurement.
{"formula": "CaMg30TiO32", "space_group": "P4/mmm", "property": "orbital make-up of the electronic states", "method": {"name": "r²SCAN+U (U = 1.4 eV on Ti), with Löwdin's projections of the states", "program": "our DFT code", "known_error": "In our tests on eleven compounds of Cr to Ni, VASP's U, which acts on other orbitals than our DFT code's, gave the d states 1 to 9 points more of the valence edge, in one made the lowest empty state another band's, and moved the d states' centre up by up to 0.4 eV and the anion's p down by up to 0.6 in the five where those were compared, while another choice of orbitals often changes a share by 10 to 60% of itself."}, "notes": ["Our DFT code projects the states on free atoms' orbitals, made orthogonal by Löwdin's method, and our own script averages over energy, so counts and shares are approximate.", "A shell's centre is the mean energy of the middle 80% of its filled states, over all its element's atoms, and its marks are the means around their 10% and 90% points. Its count includes its share of the bonds, so a formally empty shell has one too.", "What a shell has below the lowest energy that is counted, as in the 2s bands of N, O and F, is left out, so its count can be short.", "Energies are from the valence-band top, and states are counted down to −12 eV. A shell may have gaps between its marks, so its centre is a mean and needn't be a level. Weight in a distant band can pull a mark far out, and the centre too.", "The U lowers the filled states of the shell that it acts on and raises the empty ones, so these figures depend on its size.", "The shares of the highest filled and the lowest empty state are means over any states that are degenerate with them. Those within 0.3 eV can differ, since a flatter band nearby can outweigh that state.", "The empty d shell of Ca is projected on for the shares, and not for the counts.", "The d shell of Ca is wide enough to take in part of the neighbours' states, so its weight in the filled states can be too high.", "The remaining notes are on the crystal's structure and ground state.", "In our tests on oxides, the gap in r²SCAN with a U missed measured ones by 0.5 eV on average, and was about as often too wide as too narrow.", "r²SCAN+U can choose the wrong magnetic order, or give one to a crystal that really has none."], "caution": "Some of these results are doubtful; see the notes after them.", "structure": {"cell": {"a": 8.473, "c": 8.486}, "sites": [["Ca", "1a", 0, 0, 0], ["Mg", "1c", 0.5, 0.5, 0], ["Mg", "1d", 0.5, 0.5, 0.5], ["Mg", "2e", 0, 0.5, 0.5], ["Mg", "2f", 0, 0.5, 0], ["Mg", "4j", 0.2532, 0.2532, 0], ["Mg", "4k", 0.2509, 0.2509, 0.5], ["Mg", "8s", 0.2547, 0, 0.2517], ["Mg", "8t", 0.2506, 0.5, 0.2504], ["Ti", "1b", 0, 0, 0.5], ["O", "2g", 0, 0, 0.2565], ["O", "2h", 0.5, 0.5, 0.2503], ["O", "4i", 0, 0.5, 0.2511], ["O", "4l", 0.2631, 0, 0], ["O", "4m", 0.2591, 0, 0.5], ["O", "4n", 0.2524, 0.5, 0], ["O", "4o", 0.2515, 0.5, 0.5], ["O", "8r", 0.2498, 0.2498, 0.25]], "relaxed_in": "r²SCAN+U (U = 1.4 eV on Ti)", "starting_structure": "a calculated one from the Alexandria database"}, "values": {"filled_shells": {"Ti 3d": {"electrons_per_atom": 2.6, "centre_eV": -2.01, "lower_mark_eV": -7.4, "upper_mark_eV": 0.0}, "O 2p": {"electrons_per_atom": 5.5, "centre_eV": -6.09, "lower_mark_eV": -8.0, "upper_mark_eV": -4.9}}, "shares_within_0.3_eV_of_the_valence_band_top_percent": {"Ti 3d": 86, "O 2p": 11, "Ca 3d": 1, "the rest": 3}, "shares_within_0.3_eV_of_the_conduction_band_bottom_percent": {"O 2p": 3, "the rest": 97}, "shares_of_the_highest_filled_state_percent": {"Ti 3d": 86, "O 2p": 12, "the rest": 3}, "shares_of_the_lowest_empty_state_percent": {"the rest": 100}, "other_spins_edge_below_the_valence_band_top_eV": 4.3, "other_spins_edge_above_the_conduction_band_bottom_eV": 0.04, "top_and_bottom_have_opposite_spins": false}, "ground_state": {"method": "r²SCAN+U", "program": "our DFT code", "energy_above_hull_meV_per_atom": 33, "magnetic_order": "ferromagnetic", "kind_of_order_is_decided_in_this_method": false}, "notes_on_the_results": {"notes": ["The rest of the states lies in shells that aren't named, such as most elements' outer s, or in no orbital, as between the atoms. At the conduction-band bottom it is so large that the named shells are a poor description. Most metals' empty p shells aren't projected on, so their neighbours' counts and shares take in part of that weight.", "The remaining notes are on the crystal's structure and ground state.", "The lowest calculated mixture of competing phases rests on the fitted energy of Ti, with which that metal's compounds are usually off by 0.1 eV for each of its atoms, and seldom by over 0.3. Alloys and other metal-rich compounds of Ti are left out in r²SCAN+U, and one of them might lower the mixture.", "The magnetic order is undecided, since the lowest states are too close to rank with confidence. The spins lie 8.5 Å or more apart and hardly couple, so they would be paramagnetic at all but the lowest temperatures.", "The electrons with a U may settle in several states, and this is the lowest that a search found in this cell."]}, "run_times": {"this_property": ["Our DFT code, r²SCAN+U single point with density of states, 2 runs (64 atoms, 3×3×3 k-mesh, 7×7×7 k-mesh for the density of states, spin-polarised): 11 to 12 min each on 16 vCPUs (Intel Xeon).", "Of these, the runs added for the analysis of the shells (methods run: r²SCAN+U) used 3.0 vCPU-hours.", "Of these, the runs added for the analysis of the band edges (methods run: r²SCAN+U) used 3.1 vCPU-hours.", "A calculation may also rest on runs that weren't added for it."]}}